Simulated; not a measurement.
{"material": "amorphous SiO₂/largely crystalline HfO₂ with an oxide layer of 75% V and 25% W", "family": "dipole layers between amorphous silica and largely crystalline hafnia", "design": {"dopant": "W", "codopant": "V", "share": 75}, "added_cations_1e14_per_cm2": {"V": 5.44, "W": 1.81}, "method": "Learned potentials made this structure. NEP89 quenched the two films, and PET-MAD relaxed them, and then, with every mass set to 25 u, melted the middle of the stack at 5000 K, held it at 3200 K for 4.5 ps, cooled it to 1400 K in 9 ps and then to 100 K, and relaxed it. r²SCAN at 500 eV (PAW, Γ point, dipole correction) then relaxed it for up to 12 steps, towards 0.12 eV/Å. Atoms tagged 0 stayed where the potentials put them, and those tagged 2 moved as one body. The undoped stacks' and crystalline oxides' values were calculated beforehand in the DFT code, with the same PAW files. A threshold shift is the vacuum step of a blank, which is the same stack with a layer of HfO₂, less this stack's.", "check_against_measurements": "This method missed its check: for six elements, differences between mean shifts were 0.32 V off, where 0.25 was allowed and predicting no change gives 0.44. That supports a large change's direction, and not its size. The other quantities are unchecked. No measured shift was compared for V. No measured shift was compared for W.", "limits": "There is no silicon channel, gate metal or fixed charge, and the layer was put at the interface by hand. The potentials have no explicit long-range electrostatics. PET-MAD's energies favour large dipoles more than r²SCAN's do, so it probably exaggerates differences between layers. The slab's free faces can set its gap. The melt's height is fixed by an assumed volume for each oxide, which the added thickness mostly repeats.", "note": "This is one small glass. Its step scatters from glass to glass by 0.6 to 1.2 V, depending on the layer, so only the mean of many is a prediction. A state's shares are as the DFT code divides it among the atoms, and another division would give other shares.", "zero_of_the_shifts": "The blank only adds HfO₂ to HfO₂, which should shift nothing, yet its vacuum step lies 0.26 ± 0.05 V from that of the stack with no layer, for an unknown cause. So the zero of these shifts is unsure by about that much, and those from the blank were mostly more negative than the measured ones. This layer's mean shift is negative from the blank and positive from the stack with no layer, so the calculation doesn't show which way it moves a threshold.", "threshold_shift_of_all_cells_V": {"mean": -0.19, "standard_error": 0.072, "cells": 119, "mean_from_the_stack_with_no_layer": 0.081}, "left_out_of_the_mean_because": "the gap was under 0.2 eV", "r2SCAN": {"vacuum_step_hafnia_less_silica_eV": -2.961, "slab_gap_eV": 0.038, "highest_filled_state_shares": {"O": 0.94, "Si": 0.06, "Hf": 0.0, "W": 0.0, "V": 0.0}, "lowest_empty_state_shares": {"O": 0.27, "Si": 0.0, "Hf": 0.04, "W": 0.0, "V": 0.68}, "threshold_shift_V": 1.791, "largest_force_left_eV_per_angstrom": 0.092, "dopants": {"V": {"effective_coordination_number": 3.73, "oxygen_bond_angstrom": 1.707, "share_of_its_oxygens_on_Si": 0.18, "share_of_its_oxygens_on_Hf": 0.68}, "W": {"effective_coordination_number": 4.22, "oxygen_bond_angstrom": 1.808, "share_of_its_oxygens_on_Si": 0.33, "share_of_its_oxygens_on_Hf": 0.67}}, "Si_O_Si_bridges": 43, "oxygens_on_one_Si": 10, "O_O_bonds": 0}, "structure_from_the_learned_potentials": {"cell_angstrom": [10.5, 10.5, 30.0], "elements": "O O O O O Si Si O O O O O O O Si O O Si O O O Si Si Si Si O O Si O O O Si O Si O O O O O O O Si O O O Si O Si O O Si Si O O Si O Si O O Si Si O O O Si O Si O O Si O Si Hf Hf Hf Hf Hf O O O O Hf O O Hf O Hf Hf Hf O O O O Hf O Hf O O O O O O O O O O O O O O O Hf Hf O Hf O Hf O O O Hf O Hf O O O O Hf O Hf O Hf Hf Hf O O O O O O O O O Hf O O O W O O O V O O O O O O O O O O V V V O O V O O V O W", "tags": "11101111001111100001111010001011000001101101100001000001001011000110000121212121212221212211122211122221221121121221221211112211111121221221221111111111111111111111111111111", "positions_angstrom": [[4.468, 10.096, 15.969], [2.988, 9.523, 10.699], [2.393, 4.691, 9.97], [6.349, 4.383, 5.749], [6.903, 8.915, 9.333], [2.514, 4.114, 13.73], [3.703, 4.208, 10.793], [4.118, 7.39, 14.787], [3.03, 7.819, 6.101], [0.044, 4.913, 8.479], [10.281, 0.138, 10.172], [8.017, 2.766, 12.265], [8.182, 9.736, 11.623], [7.412, 4.814, 10.974], [1.163, 8.884, 13.62], [4.617, 9.996, 6.27], [5.6, 1.878, 5.755], [1.66, 4.864, 8.536], [2.139, 3.711, 7.503], [9.583, 6.271, 12.803], [7.132, 7.278, 11.3], [7.819, 3.297, 10.731], [2.595, 9.745, 9.082], [7.954, 4.515, 6.013], [6.366, 5.968, 10.628], [3.749, 8.804, 8.45], [10.024, 2.492, 7.435], [2.183, 3.877, 5.882], [6.723, 2.511, 9.886], [4.959, 3.397, 7.828], [0.13, 9.136, 12.415], [8.879, 2.047, 13.385], [3.728, 3.622, 5.453], [8.817, 10.15, 6.149], [9.662, 0.844, 5.418], [1.021, 2.878, 5.287], [1.15, 9.013, 8.448], [3.741, 0.23, 13.013], [6.333, 6.327, 9.069], [2.187, 6.271, 7.94], [9.106, 5.882, 15.428], [3.561, 9.331, 12.168], [5.723, 0.973, 8.228], [9.358, 8.353, 9.813], [2.636, 0.774, 8.732], [6.803, 7.678, 8.3], [1.872, 5.429, 5.474], [10.202, 9.527, 8.932], [5.679, 7.827, 7.131], [2.509, 8.346, 12.926], [5.149, 3.364, 6.201], [10.038, 2.383, 5.807], [9.385, 9.998, 7.65], [8.171, 4.303, 7.629], [5.798, 0.552, 6.646], [4.281, 2.82, 10.19], [9.48, 3.697, 8.377], [8.848, 3.365, 5.267], [9.824, 0.98, 12.693], [4.233, 8.568, 6.936], [7.898, 8.529, 10.567], [9.192, 3.19, 9.887], [7.244, 10.468, 6.266], [8.555, 5.945, 5.497], [9.135, 7.288, 6.216], [1.547, 10.18, 14.515], [5.347, 2.36, 9.02], [8.223, 7.359, 7.575], [0.26, 7.228, 6.394], [1.817, 6.752, 6.429], [8.934, 8.699, 5.414], [9.747, 10.236, 11.653], [0.896, 1.356, 24.297], [4.614, 4.776, 20.585], [3.49, 3.107, 23.212], [0.363, 10.483, 17.746], [8.738, 6.607, 23.189], [3.978, 6.635, 21.12], [2.374, 4.855, 22.916], [2.501, 8.061, 19.441], [7.619, 4.858, 22.904], [4.643, 8.339, 20.342], [4.861, 3.111, 24.685], [7.303, 10.101, 24.722], [6.155, 1.355, 24.308], [1.079, 10.151, 21.006], [3.491, 6.608, 23.209], [7.789, 2.717, 19.46], [8.736, 10.106, 23.188], [2.047, 3.104, 24.733], [6.634, 8.522, 20.087], [2.725, 6.386, 16.925], [6.225, 5.885, 19.785], [6.156, 4.856, 24.305], [10.105, 3.106, 24.664], [0.9, 4.854, 24.299], [0.597, 3.538, 16.988], [9.916, 1.071, 16.293], [3.632, 3.025, 21.136], [4.9, 1.363, 22.727], [4.901, 8.357, 22.725], [7.304, 6.607, 24.72], [2.046, 6.607, 24.726], [4.077, 10.128, 20.958], [7.62, 8.356, 22.901], [10.148, 1.36, 22.707], [8.6, 4.715, 19.167], [8.987, 2.933, 21.048], [10.148, 8.36, 22.709], [6.774, 0.957, 19.959], [6.073, 3.326, 20.266], [6.157, 8.354, 24.304], [0.221, 8.458, 20.719], [7.304, 3.108, 24.722], [0.899, 8.358, 24.296], [7.745, 6.896, 17.776], [3.489, 10.11, 23.208], [4.86, 10.11, 24.68], [9.795, 9.12, 18.872], [2.045, 10.107, 24.729], [3.232, 0.746, 14.821], [8.895, 6.755, 20.738], [4.885, 1.482, 20.552], [9.01, 10.06, 21.115], [10.106, 6.608, 24.663], [4.86, 6.608, 24.685], [3.249, 4.734, 19.209], [7.908, 9.873, 19.445], [0.538, 7.714, 14.569], [7.196, 6.17, 15.844], [9.229, 1.197, 18.997], [10.485, 5.132, 20.535], [8.737, 3.107, 23.189], [2.48, 2.961, 18.692], [2.372, 1.359, 22.914], [10.148, 4.855, 22.711], [0.934, 3.361, 20.164], [2.375, 8.36, 22.915], [4.898, 4.861, 22.726], [6.467, 8.168, 15.617], [10.104, 10.112, 24.662], [7.619, 1.356, 22.91], [1.305, 8.784, 17.204], [0.05, 1.378, 20.63], [0.984, 6.62, 21.198], [5.013, 8.578, 12.506], [5.434, 5.471, 16.728], [6.708, 2.461, 15.651], [4.862, 5.381, 11.0], [3.998, 1.762, 18.835], [2.139, 2.619, 14.416], [10.321, 6.153, 14.18], [3.296, 3.704, 16.889], [6.86, 10.075, 17.524], [7.044, 4.102, 15.179], [3.706, 4.803, 14.601], [4.822, 8.423, 18.152], [0.507, 6.433, 18.697], [7.767, 1.469, 14.509], [5.023, 2.09, 15.286], [1.316, 1.166, 18.965], [7.136, 2.47, 17.377], [3.811, 5.169, 16.313], [7.78, 6.263, 19.362], [5.452, 7.754, 14.017], [9.88, 2.902, 14.377], [1.176, 4.968, 13.983], [1.784, 7.373, 18.082], [6.4, 6.351, 13.936], [3.088, 3.87, 12.276], [5.593, 9.186, 16.883], [1.922, 1.245, 16.497], [0.594, 2.348, 15.736]]}, "structure_after_r2SCAN": {"cell_angstrom": [10.5, 10.5, 30.0], "elements": "O O O O O Si Si O O O O O O O Si O O Si O O O Si Si Si Si O O Si O O O Si O Si O O O O O O O Si O O O Si O Si O O Si Si O O Si O Si O O Si Si O O O Si O Si O O Si O Si Hf Hf Hf Hf Hf O O O O Hf O O Hf O Hf Hf Hf O O O O Hf O Hf O O O O O O O O O O O O O O O Hf Hf O Hf O Hf O O O Hf O Hf O O O O Hf O Hf O Hf Hf Hf O O O O O O O O O Hf O O O W O O O V O O O O O O O O O O V V V O O V O O V O W", "tags": "11101111001111100001111010001011000001101101100001000001001011000110000121212121212221212211122211122221221121121221221211112211111121221221221111111111111111111111111111111", "positions_angstrom": [[4.338, 9.971, 15.898], [2.9, 9.545, 10.645], [2.391, 4.697, 9.971], [6.349, 4.383, 5.749], [6.885, 8.917, 9.329], [2.412, 4.011, 13.66], [3.696, 4.181, 10.772], [3.946, 7.318, 14.662], [3.03, 7.819, 6.101], [0.044, 4.913, 8.479], [10.273, 0.141, 10.168], [7.965, 2.75, 12.227], [8.129, 9.762, 11.597], [7.429, 4.833, 10.966], [1.084, 8.771, 13.556], [4.617, 9.996, 6.27], [5.6, 1.878, 5.755], [1.66, 4.864, 8.536], [2.139, 3.711, 7.503], [9.578, 6.219, 12.613], [7.107, 7.29, 11.316], [7.801, 3.311, 10.699], [2.586, 9.783, 9.013], [7.954, 4.515, 6.013], [6.356, 5.965, 10.633], [3.749, 8.804, 8.45], [10.024, 2.492, 7.435], [2.183, 3.877, 5.882], [6.697, 2.534, 9.873], [4.959, 3.397, 7.828], [0.014, 9.082, 12.407], [8.797, 1.991, 13.329], [3.728, 3.622, 5.453], [8.817, 10.15, 6.149], [9.662, 0.844, 5.418], [1.021, 2.878, 5.287], [1.15, 9.013, 8.448], [3.654, 0.122, 12.997], [6.325, 6.336, 9.079], [2.187, 6.271, 7.94], [8.94, 5.797, 15.218], [3.466, 9.266, 12.085], [5.723, 0.973, 8.228], [9.345, 8.363, 9.83], [2.636, 0.795, 8.649], [6.803, 7.678, 8.3], [1.872, 5.429, 5.474], [10.202, 9.527, 8.932], [5.679, 7.827, 7.131], [2.406, 8.264, 12.805], [5.149, 3.364, 6.201], [10.038, 2.383, 5.807], [9.385, 9.998, 7.65], [8.171, 4.303, 7.629], [5.798, 0.552, 6.646], [4.259, 2.789, 10.18], [9.48, 3.697, 8.377], [8.848, 3.365, 5.267], [9.805, 0.966, 12.672], [4.233, 8.568, 6.936], [7.874, 8.532, 10.56], [9.185, 3.184, 9.886], [7.244, 10.468, 6.266], [8.555, 5.945, 5.497], [9.135, 7.288, 6.216], [1.457, 10.042, 14.486], [5.325, 2.35, 9.006], [8.223, 7.359, 7.575], [0.26, 7.228, 6.394], [1.817, 6.752, 6.429], [8.934, 8.699, 5.414], [9.705, 10.222, 11.625], [0.71, 1.224, 24.162], [4.45, 4.654, 20.447], [3.305, 2.974, 23.077], [0.204, 10.353, 17.621], [8.553, 6.474, 23.054], [3.797, 6.509, 20.984], [2.188, 4.723, 22.781], [2.26, 7.936, 19.325], [7.433, 4.725, 22.769], [4.474, 8.204, 20.21], [4.675, 2.978, 24.55], [7.118, 9.969, 24.587], [5.97, 1.223, 24.173], [0.911, 10.044, 20.915], [3.306, 6.476, 23.074], [7.608, 2.582, 19.319], [8.551, 9.974, 23.053], [1.862, 2.972, 24.598], [6.466, 8.382, 19.975], [2.622, 6.258, 16.87], [6.029, 5.772, 19.644], [5.97, 4.724, 24.17], [9.92, 2.974, 24.529], [0.714, 4.722, 24.164], [0.458, 3.437, 16.955], [9.789, 0.988, 16.19], [3.444, 2.885, 20.985], [4.715, 1.23, 22.592], [4.715, 8.224, 22.59], [7.119, 6.474, 24.585], [1.86, 6.475, 24.591], [3.909, 9.985, 20.829], [7.434, 8.224, 22.766], [9.962, 1.228, 22.572], [8.399, 4.575, 19.022], [8.791, 2.78, 20.918], [9.963, 8.228, 22.574], [6.611, 0.815, 19.835], [5.89, 3.186, 20.116], [5.971, 8.222, 24.169], [0.076, 8.357, 20.601], [7.118, 2.975, 24.587], [0.714, 8.225, 24.161], [7.583, 6.773, 17.638], [3.303, 9.977, 23.073], [4.674, 9.977, 24.545], [9.642, 8.988, 18.761], [1.859, 9.975, 24.594], [3.115, 0.65, 14.769], [8.719, 6.587, 20.629], [4.726, 1.342, 20.419], [8.834, 9.915, 20.993], [9.921, 6.475, 24.528], [4.674, 6.476, 24.55], [3.103, 4.6, 19.066], [7.741, 9.726, 19.324], [0.486, 7.558, 14.47], [7.045, 6.036, 15.701], [9.061, 1.054, 18.871], [10.306, 5.034, 20.379], [8.551, 2.975, 23.054], [2.33, 2.806, 18.625], [2.187, 1.227, 22.779], [9.962, 4.723, 22.576], [0.746, 3.227, 20.056], [2.189, 8.228, 22.78], [4.713, 4.729, 22.591], [6.314, 8.038, 15.494], [9.918, 9.98, 24.527], [7.434, 1.224, 22.776], [1.097, 8.625, 17.065], [-0.136, 1.27, 20.501], [0.819, 6.492, 21.063], [4.911, 8.494, 12.404], [5.325, 5.304, 16.647], [6.587, 2.327, 15.522], [4.861, 5.347, 11.005], [3.831, 1.572, 18.713], [2.02, 2.52, 14.343], [10.221, 6.043, 14.03], [3.167, 3.505, 16.809], [6.714, 9.914, 17.416], [6.919, 3.97, 15.066], [3.559, 4.725, 14.583], [4.655, 8.263, 18.043], [0.328, 6.251, 18.553], [7.669, 1.344, 14.396], [4.899, 1.96, 15.172], [1.145, 1.012, 18.86], [7.002, 2.311, 17.25], [3.683, 4.998, 16.296], [7.599, 6.139, 19.223], [5.296, 7.631, 13.902], [9.739, 2.866, 14.36], [1.055, 4.838, 13.88], [1.588, 7.227, 17.949], [6.202, 6.19, 13.834], [3.065, 3.804, 12.243], [5.447, 9.026, 16.778], [1.779, 1.141, 16.423], [0.474, 2.277, 15.671]]}, "run_times": ["melt and quench of 2 cells with the learned potential PET-MAD, 64 runs (173 atoms): 3,516 to 6,441 s each on 4 vCPUs (AMD EPYC).", "r²SCAN relaxation, 128 runs (173 atoms): 107 to 1,546 s each on 16 vCPUs (AMD EPYC, Intel Xeon).", "HSE06 single point, 4 runs (173 atoms): 647 to 3,188 s each on 16 vCPUs (AMD EPYC, Intel Xeon)."]}